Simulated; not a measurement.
{"formula": "CoBr2·2H2O", "space_group": "C2/m", "property": "refractive index and optical absorption", "method": {"name": "r²SCAN+U+rVV10 by independent particles, moved to HSE06's gap, without excitons, local fields, phonons or spin–orbit coupling", "program": "dft", "known_error": "We have no test on magnets, and in our tests on 54 other crystals with direct gaps over 1.2 eV, it missed the refractive index measured below the gap by 3% on average."}, "notes": ["In a magnet one shift for all transitions is crude, and those within an ion's own shell, which colour many such crystals, are missing. Local fields would lower the index and the absorption most for light polarised perpendicular to its chains.", "The onsets share the error of HSE06's gap. In our tests on 44 magnetic insulators of 3d metals, HSE06 missed the measured gap, mostly an edge of absorption, by 0.7 eV on average, and was usually too wide.", "The remaining notes are on the crystal's structure and ground state.", "In our tests on oxides, the gap in r²SCAN with a U missed measured ones by 0.5 eV on average, and was about as often too wide as too narrow.", "r²SCAN+U+rVV10 can choose the wrong magnetic order, or give one to a crystal that really has none."], "structure": {"cell": {"a": 7.631, "b": 8.68, "c": 3.707, "beta": 97.96}, "sites": [["Co", "2a", 0, 0, 0], ["O", "4g", 0, 0.2327, 0], ["H", "8j", 0.0865, 0.2986, 0.1436], ["Br", "4i", 0.245, 0, 0.5651]], "relaxed_in": "r²SCAN+U+rVV10 (U = 2.3 eV on Co)", "starting_structure": "a calculated one from the Materials Project"}, "values": {"refractive_index_at_long_wavelengths": 1.77, "electronic_permittivity": 3.13, "refractive_index_at_589_nm": 1.8, "refractive_index_at_589_nm_by_polarisation": {"along b": 1.74, "at 37° from a": 1.81, "at 45° from c": 1.85}, "birefringence_at_long_wavelengths": 0.101, "birefringence_at_589_nm": 0.109, "abbe_number": 34, "onset_of_direct_absorption_at_1_per_μm_eV": 4.63, "onset_above_band_gap_eV": 0.67, "onset_of_direct_absorption_at_10_per_μm_eV": 5.06, "direct_absorption_at_589_nm_per_μm": 0, "efficiency_of_an_ideal_solar_cell_0.5_μm_thick_by_direct_absorption_percent": 0.0}, "ground_state": {"method": "r²SCAN+U+rVV10", "program": "dft", "energy_above_hull_meV_per_atom": 2, "magnetic_order": "antiferromagnetic"}, "notes_on_the_results": {"notes": ["Every transition is moved up by 1.11 eV, which makes the least direct gap 4.04 eV, as in HSE06. The band gap in HSE06 is 3.96 eV, and without phonons nothing is absorbed between the two.", "The transition across r²SCAN+U+rVV10's least direct gap is forbidden or nearly so: its Kane energy 2|p|²/m is under 0.01 eV. The first transition at that point whose mean Kane energy is 1 eV or more lies 1.27 eV higher.", "Direct absorption that is under 1 per μm, but can still matter in a thick piece, begins at the least direct gap of 4.04 eV.", "Some polarisation reaches 1 per μm at 4.61 eV, and at 4.91 eV all of them do, a spread of 0.30 eV. The first polarisation lies at 12° from a and the last at 18° from c, 88° apart.", "Up to 11 eV, the mean ε₂, smoothed, has peaks of 1.5 at 5.2 eV, 1.5 at 6.7 eV and 4.3 at 9.1 eV."]}, "run_times": {"this_property": ["HSE06 single point with band energies (18 atoms, 45 k-points, bands at 9 k-points, spin-polarised): 52 s on 16 vCPUs (AMD EPYC).", "r²SCAN+U+rVV10 single point with independent-particle optics, 2 runs (18 atoms, 168 k-points, spin-polarised): 26 s (1 k-point for the optics, 39 empty bands) and 5.1 min (63 empty bands) on 16 vCPUs (AMD EPYC).", "Together these used 1.7 vCPU-hours."]}}